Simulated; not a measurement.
{"formula": "PdGaF6", "space_group": "P-1", "property": "band gap", "method": {"name": "HSE06, without phonons or spin–orbit coupling", "program": "dft", "known_error": "In our one test on a magnet of a 4d or 5d metal HSE06's gap was about 2 eV wider than the measured one, and in 44 magnetic insulators of 3d metals it missed by 0.7 eV on average."}, "notes": ["Whether the gap is direct is judged in the zone of the magnetic cell, which is twice as large as the crystal's primitive cell and folds its bands.", "Excitations within a partly filled d shell can absorb light far below this gap.", "The remaining notes are on the crystal's structure and ground state.", "r²SCAN can choose the wrong magnetic order, or give one to a crystal that really has none."], "values": {"band_gap_eV": 2.75, "gap_type": "indirect, but nearly direct", "least_direct_gap_eV": 2.77, "sizes_of_the_largest_moments_within_atomic_spheres_μB": {"Pd": 0.65}}, "structure": {"cell": {"a": 4.908, "b": 4.927, "c": 5.304, "alpha": 62.81, "beta": 89.69, "gamma": 61.44}, "sites": [["Pd", "1a", 0, 0, 0], ["Ga", "1f", 0.5, 0, 0.5], ["F", "2i", 0.1132, 0.1437, 0.2526], ["F", "2i", 0.2507, 0.1523, 0.7433], ["F", "2i", 0.4198, 0.4571, 0.2697]], "relaxed_in": "r²SCAN", "starting_structure": "a calculated one from the Alexandria database"}, "ground_state": {"method": "r²SCAN", "program": "dft", "energy_above_hull_meV_per_atom": 53, "band_gap_eV": 1.05, "magnetic_order": "antiferromagnetic"}, "run_times": {"this_property": ["HSE06 single point with band energies (16 atoms, 40 k-points, bands at 6 k-points, spin-polarised): 20 s on 16 vCPUs (AMD EPYC)."]}}